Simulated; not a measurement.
{"material": "amorphous Si₀.₇Ca₀.₃O₁.₇ on 4H-SiC", "family": "amorphous insulators on GaN and silicon carbide", "design": {"channel": "4H-SiC", "host": "Si", "guest": "Ca", "share": 0.3, "nitrogen": 0}, "what": "one periodic stack of amorphous Si₀.₇Ca₀.₃O₁.₇ and 4H-SiC(0001), with two interfaces", "formula": "Ca12C120H24O80Si148", "method": "Quenched from the melt with the learned potential PET-MAD, and partly relaxed in r²SCAN with the channel's inner planes held. The barriers use this stack's line-up, HSE06 edges for the channel, and dielectric-dependent PBE0 edges for the vibrating glass. The channel is two mirrored halves, whose backs are capped with hydrogen and face each other across a gap.", "check_against_measurements": {"summary": "Barriers for holes were compared with 18 photoemission values from three groups, mostly of simple oxides on GaN. A change of insulator within one group's values was 0.63 eV off, against 1.03 eV for predicting no change, but among the metal oxides alone it was hardly better than predicting no change. Barriers for electrons failed the same check (1.6 eV off, no better than no change), and oxynitrides, the interface's own dipole and the other properties are unchecked.", "properties": {"barrier for holes": {"bar": "missed, with an error in a change of 0.63 eV, where 0.5 was allowed and predicting no change gives 1.03", "least_change_taken_as_resolved": "0.65 eV"}}, "failed": {"barrier for electrons": "an error in a change of 1.63 eV, against a bar of 0.50 and 1.60 for predicting no change"}}, "known_limit": "Against 12 measured cases on GaN and SiC, ten of this method's conduction edges were within about 0.8 eV, as often high as low. MgO's was about 3 eV too low, and that of an oxide of Al and Ti 1.5 eV too high. So a change in the barrier for electrons between insulators was no better than predicting none.", "caveats": ["By our own rule, a cell is partly crystallised if its cations' strongest Bragg peak is over half a perfect crystal's. Glassy ones have 0.15 to 0.4 of it, and some lie between.", "The hybrid's gaps of these glasses can miss those of real films by about 2 eV either way. Silica's is 9.9 eV against a measured 8.9 (Afanas'ev and Stesmans, 2000), and MgO's barriers on GaN are 2.3 eV for holes and 0.1 for electrons, against a measured 1.2 and 2.8 (Supardan and colleagues, 2019)."], "against_photoemission": "This very pair wasn't compared. In the check's SiO₂ on 4H-SiC, the insulator's conduction edge over the channel's valence edge is 0.13 eV above one group's measured value, and the barrier for holes is 0.88 eV above one group's measured value. This design may miss by another amount.", "quench_ps": 13.8, "partly_crystallised": false, "strongest_bragg_peak_of_the_cations": 0.236, "barriers_ev": {"electrons": 3.546, "holes": 1.541}, "r2scan_gap_at_one_k_point_ev": 1.556, "largest_force_left_ev_angstrom": 0.115, "structure_from_learned_potential": {"lattice_angstrom": [[9.228, 5.328, 0.0], [-9.228, 5.328, 0.0], [0.0, 0.0, 47.5]], "sites_fractional": [["Si", 0.0048, 0.5036, 0.5794], ["Si", 0.1741, 0.8311, 0.5773], ["Si", 0.9999, 0.0002, 0.576], ["Si", 0.1671, 0.3315, 0.5806], ["Si", 0.3354, 0.6684, 0.5759], ["Si", 0.3372, 0.1673, 0.5752], ["Si", 0.5021, 0.5019, 0.5694], ["Si", 0.6688, 0.8369, 0.5766], ["Si", 0.4997, 0.9993, 0.5757], ["Si", 0.672, 0.3406, 0.5759], ["Si", 0.8382, 0.6692, 0.5775], ["Si", 0.8241, 0.1727, 0.5806], ["C", 0.1693, 0.6656, 0.5629], ["C", 0.3343, 0.9999, 0.5629], ["C", 0.1683, 0.1683, 0.5647], ["C", 0.3322, 0.4984, 0.5648], ["C", 0.5029, 0.8337, 0.5629], ["C", 0.5033, 0.3366, 0.5624], ["C", 0.6699, 0.6692, 0.5636], ["C", 0.8327, 0.0062, 0.5646], ["C", 0.6638, 0.1692, 0.5636], ["C", 0.8383, 0.505, 0.5638], ["C", 0.005, 0.8338, 0.5642], ["C", 0.9998, 0.3318, 0.5666], ["Si", 0.1664, 0.6664, 0.5239], ["Si", 0.3329, 0.9993, 0.5235], ["Si", 0.1659, 0.1669, 0.5243], ["Si", 0.3316, 0.4993, 0.5235], ["Si", 0.5007, 0.8339, 0.5235], ["Si", 0.5009, 0.3335, 0.5226], ["Si", 0.6679, 0.6675, 0.5231], ["Si", 0.833, 0.0024, 0.5245], ["Si", 0.6668, 0.167, 0.524], ["Si", 0.8353, 0.5014, 0.5242], ["Si", 0.0014, 0.8329, 0.5242], ["Si", 0.9995, 0.3321, 0.5255], ["C", 0.1667, 0.5, 0.5108], ["C", 0.3333, 0.8333, 0.5108], ["C", 0.1667, 1.0, 0.5108], ["C", 0.3333, 0.3333, 0.5108], ["C", 0.5, 0.6667, 0.5108], ["C", 0.5, 0.1667, 0.5108], ["C", 0.6667, 0.5, 0.5108], ["C", 0.8333, 0.8333, 0.5108], ["C", 0.6667, 1.0, 0.5108], ["C", 0.8333, 0.3333, 0.5108], ["C", 0.0, 0.6667, 0.5108], ["C", 0.0, 0.1667, 0.5108], ["Si", 0.1667, 0.5, 0.4709], ["Si", 0.3333, 0.8333, 0.4709], ["Si", 0.1667, 1.0, 0.4709], ["Si", 0.3333, 0.3333, 0.4709], ["Si", 0.5, 0.6667, 0.4709], ["Si", 0.5, 0.1667, 0.4709], ["Si", 0.6667, 0.5, 0.4709], ["Si", 0.8333, 0.8333, 0.4709], ["Si", 0.6667, 1.0, 0.4709], ["Si", 0.8333, 0.3333, 0.4709], ["Si", 0.0, 0.6667, 0.4709], ["Si", 0.0, 0.1667, 0.4709], ["C", 0.1667, 0.6667, 0.4576], ["C", 0.3333, 0.0, 0.4576], ["C", 0.1667, 0.1667, 0.4576], ["C", 0.3333, 0.5, 0.4576], ["C", 0.5, 0.8333, 0.4576], ["C", 0.5, 0.3333, 0.4576], ["C", 0.6667, 0.6667, 0.4576], ["C", 0.8333, 0.0, 0.4576], ["C", 0.6667, 0.1667, 0.4576], ["C", 0.8333, 0.5, 0.4576], ["C", 0.0, 0.8333, 0.4576], ["C", 0.0, 0.3333, 0.4576], ["Si", 0.1667, 0.6667, 0.4179], ["Si", 0.3333, 0.0, 0.4179], ["Si", 0.1667, 0.1667, 0.4179], ["Si", 0.3333, 0.5, 0.4179], ["Si", 0.5, 0.8333, 0.4179], ["Si", 0.5, 0.3333, 0.4179], ["Si", 0.6667, 0.6667, 0.4179], ["Si", 0.8333, 0.0, 0.4179], ["Si", 0.6667, 0.1667, 0.4179], ["Si", 0.8333, 0.5, 0.4179], ["Si", 0.0, 0.8333, 0.4179], ["Si", 0.0, 0.3333, 0.4179], ["C", 1.0, 0.5, 0.4048], ["C", 0.1667, 0.8333, 0.4048], ["C", 0.0, 0.0, 0.4048], ["C", 0.1667, 0.3333, 0.4048], ["C", 0.3333, 0.6667, 0.4048], ["C", 0.3333, 0.1667, 0.4048], ["C", 0.5, 0.5, 0.4048], ["C", 0.6667, 0.8333, 0.4048], ["C", 0.5, 1.0, 0.4048], ["C", 0.6667, 0.3333, 0.4048], ["C", 0.8333, 0.6667, 0.4048], ["C", 0.8333, 0.1667, 0.4048], ["Si", 1.0, 0.5, 0.3649], ["Si", 0.1667, 0.8333, 0.3649], ["Si", 0.0, 0.0, 0.3649], ["Si", 0.1667, 0.3333, 0.3649], ["Si", 0.3333, 0.6667, 0.3649], ["Si", 0.3333, 0.1667, 0.3649], ["Si", 0.5, 0.5, 0.3649], ["Si", 0.6667, 0.8333, 0.3649], ["Si", 0.5, 1.0, 0.3649], ["Si", 0.6667, 0.3333, 0.3649], ["Si", 0.8333, 0.6667, 0.3649], ["Si", 0.8333, 0.1667, 0.3649], ["C", 0.1667, 0.6667, 0.3516], ["C", 0.3333, 0.0, 0.3516], ["C", 0.1667, 0.1667, 0.3516], ["C", 0.3333, 0.5, 0.3516], ["C", 0.5, 0.8333, 0.3516], ["C", 0.5, 0.3333, 0.3516], ["C", 0.6667, 0.6667, 0.3516], ["C", 0.8333, 0.0, 0.3516], ["C", 0.6667, 0.1667, 0.3516], ["C", 0.8333, 0.5, 0.3516], ["C", 0.0, 0.8333, 0.3516], ["C", 0.0, 0.3333, 0.3516], ["H", 0.1667, 0.6667, 0.3291], ["H", 0.3333, 0.0, 0.3291], ["H", 0.1667, 0.1667, 0.3291], ["H", 0.3333, 0.5, 0.3291], ["H", 0.5, 0.8333, 0.3291], ["H", 0.5, 0.3333, 0.3291], ["H", 0.6667, 0.6667, 0.3291], ["H", 0.8333, 0.0, 0.3291], ["H", 0.6667, 0.1667, 0.3291], ["H", 0.8333, 0.5, 0.3291], ["H", 0.0, 0.8333, 0.3291], ["H", 0.0, 0.3333, 0.3291], ["Si", 0.9999, 0.5041, 0.0015], ["Si", 0.1647, 0.8339, 0.0028], ["Si", 0.0009, 0.0061, 0.9998], ["Si", 0.1649, 0.3396, 0.9961], ["Si", 0.3334, 0.672, 0.001], ["Si", 0.3349, 0.159, 0.9964], ["Si", 0.4989, 0.5059, 0.9982], ["Si", 0.6772, 0.8374, 0.999], ["Si", 0.5018, 0.0007, 0.002], ["Si", 0.6721, 0.3414, 0.9989], ["Si", 0.8346, 0.6686, 0.0027], ["Si", 0.8292, 0.1686, 0.0], ["C", 0.1661, 0.668, 0.0146], ["C", 0.334, 0.0008, 0.0145], ["C", 0.1723, 0.1726, 0.0098], ["C", 0.3312, 0.5016, 0.0119], ["C", 0.5067, 0.835, 0.0129], ["C", 0.4988, 0.334, 0.0096], ["C", 0.6659, 0.6675, 0.0132], ["C", 0.8353, 0.0051, 0.0136], ["C", 0.6657, 0.1719, 0.0132], ["C", 0.8337, 0.5016, 0.0151], ["C", 0.9997, 0.8385, 0.0139], ["C", 0.9999, 0.3349, 0.0121], ["Si", 0.1665, 0.6666, 0.0538], ["Si", 0.3335, 0.001, 0.0536], ["Si", 0.1685, 0.1684, 0.0517], ["Si", 0.3325, 0.4995, 0.0524], ["Si", 0.5017, 0.8334, 0.053], ["Si", 0.4994, 0.333, 0.0517], ["Si", 0.6658, 0.6666, 0.053], ["Si", 0.8334, 0.0007, 0.0531], ["Si", 0.6667, 0.1681, 0.0531], ["Si", 0.833, 0.4996, 0.0539], ["Si", 0.9999, 0.8346, 0.0535], ["Si", 0.0004, 0.3333, 0.0526], ["C", 0.1667, 0.5, 0.0661], ["C", 0.3333, 0.8333, 0.0661], ["C", 0.1667, 1.0, 0.0661], ["C", 0.3333, 0.3333, 0.0661], ["C", 0.5, 0.6667, 0.0661], ["C", 0.5, 0.1667, 0.0661], ["C", 0.6667, 0.5, 0.0661], ["C", 0.8333, 0.8333, 0.0661], ["C", 0.6667, 1.0, 0.0661], ["C", 0.8333, 0.3333, 0.0661], ["C", 0.0, 0.6667, 0.0661], ["C", 0.0, 0.1667, 0.0661], ["Si", 0.1667, 0.5, 0.106], ["Si", 0.3333, 0.8333, 0.106], ["Si", 0.1667, 1.0, 0.106], ["Si", 0.3333, 0.3333, 0.106], ["Si", 0.5, 0.6667, 0.106], ["Si", 0.5, 0.1667, 0.106], ["Si", 0.6667, 0.5, 0.106], ["Si", 0.8333, 0.8333, 0.106], ["Si", 0.6667, 1.0, 0.106], ["Si", 0.8333, 0.3333, 0.106], ["Si", 0.0, 0.6667, 0.106], ["Si", 0.0, 0.1667, 0.106], ["C", 0.1667, 0.6667, 0.1193], ["C", 0.3333, 0.0, 0.1193], ["C", 0.1667, 0.1667, 0.1193], ["C", 0.3333, 0.5, 0.1193], ["C", 0.5, 0.8333, 0.1193], ["C", 0.5, 0.3333, 0.1193], ["C", 0.6667, 0.6667, 0.1193], ["C", 0.8333, 0.0, 0.1193], ["C", 0.6667, 0.1667, 0.1193], ["C", 0.8333, 0.5, 0.1193], ["C", 0.0, 0.8333, 0.1193], ["C", 0.0, 0.3333, 0.1193], ["Si", 0.1667, 0.6667, 0.159], ["Si", 0.3333, 0.0, 0.159], ["Si", 0.1667, 0.1667, 0.159], ["Si", 0.3333, 0.5, 0.159], ["Si", 0.5, 0.8333, 0.159], ["Si", 0.5, 0.3333, 0.159], ["Si", 0.6667, 0.6667, 0.159], ["Si", 0.8333, 0.0, 0.159], ["Si", 0.6667, 0.1667, 0.159], ["Si", 0.8333, 0.5, 0.159], ["Si", 0.0, 0.8333, 0.159], ["Si", 0.0, 0.3333, 0.159], ["C", 1.0, 0.5, 0.1722], ["C", 0.1667, 0.8333, 0.1722], ["C", 0.0, 0.0, 0.1722], ["C", 0.1667, 0.3333, 0.1722], ["C", 0.3333, 0.6667, 0.1722], ["C", 0.3333, 0.1667, 0.1722], ["C", 0.5, 0.5, 0.1722], ["C", 0.6667, 0.8333, 0.1722], ["C", 0.5, 1.0, 0.1722], ["C", 0.6667, 0.3333, 0.1722], ["C", 0.8333, 0.6667, 0.1722], ["C", 0.8333, 0.1667, 0.1722], ["Si", 1.0, 0.5, 0.212], ["Si", 0.1667, 0.8333, 0.212], ["Si", 0.0, 0.0, 0.212], ["Si", 0.1667, 0.3333, 0.212], ["Si", 0.3333, 0.6667, 0.212], ["Si", 0.3333, 0.1667, 0.212], ["Si", 0.5, 0.5, 0.212], ["Si", 0.6667, 0.8333, 0.212], ["Si", 0.5, 1.0, 0.212], ["Si", 0.6667, 0.3333, 0.212], ["Si", 0.8333, 0.6667, 0.212], ["Si", 0.8333, 0.1667, 0.212], ["C", 0.1667, 0.6667, 0.2253], ["C", 0.3333, 0.0, 0.2253], ["C", 0.1667, 0.1667, 0.2253], ["C", 0.3333, 0.5, 0.2253], ["C", 0.5, 0.8333, 0.2253], ["C", 0.5, 0.3333, 0.2253], ["C", 0.6667, 0.6667, 0.2253], ["C", 0.8333, 0.0, 0.2253], ["C", 0.6667, 0.1667, 0.2253], ["C", 0.8333, 0.5, 0.2253], ["C", 0.0, 0.8333, 0.2253], ["C", 0.0, 0.3333, 0.2253], ["H", 0.1667, 0.6667, 0.2478], ["H", 0.3333, 0.0, 0.2478], ["H", 0.1667, 0.1667, 0.2478], ["H", 0.3333, 0.5, 0.2478], ["H", 0.5, 0.8333, 0.2478], ["H", 0.5, 0.3333, 0.2478], ["H", 0.6667, 0.6667, 0.2478], ["H", 0.8333, 0.0, 0.2478], ["H", 0.6667, 0.1667, 0.2478], ["H", 0.8333, 0.5, 0.2478], ["H", 0.0, 0.8333, 0.2478], ["H", 0.0, 0.3333, 0.2478], ["Si", 0.7417, 0.5485, 0.8551], ["Si", 0.9335, 0.5765, 0.7552], ["Ca", 0.5302, 0.6826, 0.8443], ["O", 0.3384, 0.1148, 0.9613], ["O", 0.993, 0.0137, 0.9657], ["Ca", 0.6805, 0.2805, 0.7048], ["Si", 0.2871, 0.4451, 0.787], ["O", 0.2566, 0.2932, 0.8053], ["Ca", 0.6846, 0.206, 0.7696], ["O", 0.433, 0.4289, 0.9124], ["O", 0.5397, 0.1891, 0.6489], ["O", 0.1142, 0.3347, 0.7737], ["O", 0.7061, 0.8696, 0.7336], ["O", 0.9737, 0.4317, 0.8383], ["Si", 0.082, 0.1894, 0.7937], ["O", 0.8422, 0.6589, 0.9687], ["O", 0.3472, 0.683, 0.6101], ["O", 0.688, 0.8323, 0.6109], ["O", 0.0759, 0.9679, 0.6906], ["O", 0.6004, 0.9677, 0.6915], ["O", 0.3249, 0.8564, 0.9266], ["Si", 0.8293, 0.6921, 0.9094], ["O", 0.3211, 0.0694, 0.7803], ["O", 0.8104, 0.4477, 0.737], ["O", 0.7829, 0.1825, 0.6144], ["O", 0.7116, 0.4107, 0.8736], ["O", 0.2085, 0.825, 0.6111], ["O", 0.1812, 0.5572, 0.9222], ["O", 0.4608, 0.6911, 0.9237], ["O", 0.8089, 0.342, 0.6607], ["O", 0.0383, 0.0377, 0.7794], ["Si", 0.7093, 0.265, 0.6343], ["Si", 0.3537, 0.8269, 0.6242], ["O", 0.0098, 0.5116, 0.6124], ["Si", 0.1873, 0.9181, 0.6764], ["O", 0.7009, 0.0131, 0.7852], ["Si", 0.97, 0.0131, 0.6739], ["Si", 0.8738, 0.4558, 0.816], ["O", 0.9495, 0.1437, 0.8165], ["Si", 0.3182, 0.9276, 0.7949], ["O", 0.4961, 0.1687, 0.7375], ["Si", 0.3213, 0.7017, 0.9338], ["O", 0.9873, 0.5147, 0.9671], ["O", 0.8511, 0.87, 0.6566], ["Ca", 0.9584, 0.8173, 0.8055], ["O", 0.6733, 0.6477, 0.9214], ["Ca", 0.9749, 0.9256, 0.7381], ["O", 0.1789, 0.8248, 0.8128], ["O", 0.3461, 0.8329, 0.7691], ["O", 0.6715, 0.1655, 0.9149], ["Ca", 0.0492, 0.5282, 0.6583], ["O", 0.4953, 0.5241, 0.9642], ["O", 0.2431, 0.0185, 0.648], ["Ca", 0.2256, 0.3679, 0.7253], ["Ca", 0.55, 0.7737, 0.7693], ["Ca", 0.4677, 0.2703, 0.831], ["O", 0.3828, 0.814, 0.657], ["Si", 0.3124, 0.3769, 0.8854], ["O", 0.0982, 0.6353, 0.7405], ["Si", 0.2018, 0.3113, 0.6492], ["O", 0.7037, 0.3758, 0.9642], ["O", 0.3682, 0.1878, 0.608], ["O", 0.1068, 0.7492, 0.6732], ["O", 0.9504, 0.5097, 0.7854], ["O", 0.8051, 0.1617, 0.9665], ["Ca", 0.7948, 0.2576, 0.8672], ["Si", 0.5106, 0.5735, 0.9313], ["Si", 0.7962, 0.163, 0.9321], ["O", 0.3501, 0.2985, 0.6543], ["O", 0.6964, 0.0379, 0.8411], ["Si", 0.7777, 0.007, 0.8137], ["O", 0.3851, 0.5063, 0.759], ["Si", 0.1138, 0.3838, 0.9289], ["O", 0.9423, 0.3143, 0.9233], ["O", 0.8885, 0.0477, 0.6984], ["O", 0.8322, 0.6936, 0.6117], ["Si", 0.8582, 0.9284, 0.9438], ["O", 0.1953, 0.4226, 0.6707], ["O", 0.2154, 0.9215, 0.7361], ["O", 0.9227, 0.8519, 0.923], ["O", 0.8722, 0.5726, 0.9211], ["O", 0.7635, 0.1551, 0.7287], ["O", 0.7135, 0.8423, 0.9649], ["O", 0.4699, 0.0124, 0.8122], ["O", 0.0611, 0.1513, 0.6545], ["Si", 0.3819, 0.1743, 0.6415], ["O", 0.351, 0.7752, 0.7154], ["Si", 0.3302, 0.9544, 0.9543], ["O", 0.2435, 0.1781, 0.7343], ["Si", 0.7337, 0.0063, 0.7152], ["O", 0.1549, 0.3554, 0.9614], ["O", 0.4848, 0.9886, 0.9678], ["Si", 0.3284, 0.1, 0.7456], ["O", 0.34, 0.5831, 0.8074], ["O", 0.1902, 0.3399, 0.6147], ["O", 0.1754, 0.8408, 0.9685], ["O", 0.4869, 0.974, 0.61], ["O", 0.3261, 0.5101, 0.8675], ["Ca", 0.2084, 0.6195, 0.8416], ["Si", 0.247, 0.7874, 0.7399], ["O", 0.3535, 0.9887, 0.6901], ["Si", 0.852, 0.5255, 0.9538], ["O", 0.3227, 0.6825, 0.9675], ["Si", 0.4266, 0.8869, 0.6887], ["O", 0.7525, 0.8443, 0.817], ["O", 0.7114, 0.3209, 0.8127], ["O", 0.9188, 0.7185, 0.7612], ["O", 0.5946, 0.5186, 0.8405], ["O", 0.5219, 0.1185, 0.8621], ["O", 0.4279, 0.8237, 0.8522], ["O", 0.8239, 0.0292, 0.9236], ["O", 0.1638, 0.3096, 0.9052], ["O", 0.8246, 0.6948, 0.8756], ["Ca", 0.5197, 0.2484, 0.8995], ["O", 0.3428, 0.2586, 0.8711], ["Si", 0.5202, 0.9909, 0.844], ["Si", 0.8359, 0.8404, 0.6235], ["O", 0.8631, 0.5958, 0.8295], ["O", 0.6787, 0.3554, 0.6098], ["O", 0.9789, 0.9789, 0.6098]]}, "structure_after_r2scan": {"lattice_angstrom": [[9.228, 5.328, 0.0], [-9.228, 5.328, 0.0], [0.0, 0.0, 47.5]], "sites_fractional": [["Si", 0.0029, 0.5012, 0.5797], ["Si", 0.1719, 0.829, 0.5773], ["Si", 0.9982, 0.9978, 0.5763], ["Si", 0.1645, 0.3281, 0.5807], ["Si", 0.3334, 0.6663, 0.5759], ["Si", 0.3349, 0.1645, 0.5756], ["Si", 0.5003, 0.4997, 0.5697], ["Si", 0.6671, 0.8346, 0.5767], ["Si", 0.4974, 0.9966, 0.5762], ["Si", 0.67, 0.3377, 0.5763], ["Si", 0.8361, 0.6665, 0.5774], ["Si", 0.8225, 0.1698, 0.5807], ["C", 0.1671, 0.6635, 0.5629], ["C", 0.3328, 0.9982, 0.5629], ["C", 0.1666, 0.1658, 0.5648], ["C", 0.3303, 0.4961, 0.5649], ["C", 0.5016, 0.832, 0.563], ["C", 0.5013, 0.334, 0.5628], ["C", 0.668, 0.667, 0.5634], ["C", 0.8317, 0.0042, 0.5646], ["C", 0.6619, 0.1665, 0.5637], ["C", 0.8361, 0.5022, 0.564], ["C", 0.0033, 0.8319, 0.5642], ["C", 0.9984, 0.3299, 0.5666], ["Si", 0.1661, 0.6661, 0.524], ["Si", 0.3326, 0.999, 0.5238], ["Si", 0.1655, 0.1661, 0.5245], ["Si", 0.3314, 0.4989, 0.5236], ["Si", 0.5006, 0.8338, 0.5237], ["Si", 0.5007, 0.3332, 0.5229], ["Si", 0.6674, 0.667, 0.5232], ["Si", 0.8328, 0.0023, 0.5246], ["Si", 0.6663, 0.1664, 0.5242], ["Si", 0.8349, 0.501, 0.5244], ["Si", 0.0014, 0.8325, 0.5243], ["Si", 0.9991, 0.3316, 0.5257], ["C", 0.1667, 0.5, 0.5108], ["C", 0.3333, 0.8333, 0.5108], ["C", 0.1667, 1.0, 0.5108], ["C", 0.3333, 0.3333, 0.5108], ["C", 0.5, 0.6667, 0.5108], ["C", 0.5, 0.1667, 0.5108], ["C", 0.6667, 0.5, 0.5108], ["C", 0.8333, 0.8333, 0.5108], ["C", 0.6667, 1.0, 0.5108], ["C", 0.8333, 0.3333, 0.5108], ["C", 0.0, 0.6667, 0.5108], ["C", 0.0, 0.1667, 0.5108], ["Si", 0.1667, 0.5, 0.4709], ["Si", 0.3333, 0.8333, 0.4709], ["Si", 0.1667, 1.0, 0.4709], ["Si", 0.3333, 0.3333, 0.4709], ["Si", 0.5, 0.6667, 0.4709], ["Si", 0.5, 0.1667, 0.4709], ["Si", 0.6667, 0.5, 0.4709], ["Si", 0.8333, 0.8333, 0.4709], ["Si", 0.6667, 1.0, 0.4709], ["Si", 0.8333, 0.3333, 0.4709], ["Si", 0.0, 0.6667, 0.4709], ["Si", 0.0, 0.1667, 0.4709], ["C", 0.1667, 0.6667, 0.4576], ["C", 0.3333, 0.0, 0.4576], ["C", 0.1667, 0.1667, 0.4576], ["C", 0.3333, 0.5, 0.4576], ["C", 0.5, 0.8333, 0.4576], ["C", 0.5, 0.3333, 0.4576], ["C", 0.6667, 0.6667, 0.4576], ["C", 0.8333, 0.0, 0.4576], ["C", 0.6667, 0.1667, 0.4576], ["C", 0.8333, 0.5, 0.4576], ["C", 0.0, 0.8333, 0.4576], ["C", 0.0, 0.3333, 0.4576], ["Si", 0.1667, 0.6667, 0.4179], ["Si", 0.3333, 0.0, 0.4179], ["Si", 0.1667, 0.1667, 0.4179], ["Si", 0.3333, 0.5, 0.4179], ["Si", 0.5, 0.8333, 0.4179], ["Si", 0.5, 0.3333, 0.4179], ["Si", 0.6667, 0.6667, 0.4179], ["Si", 0.8333, 0.0, 0.4179], ["Si", 0.6667, 0.1667, 0.4179], ["Si", 0.8333, 0.5, 0.4179], ["Si", 0.0, 0.8333, 0.4179], ["Si", 0.0, 0.3333, 0.4179], ["C", 1.0, 0.5, 0.4048], ["C", 0.1667, 0.8333, 0.4048], ["C", 0.0, 0.0, 0.4048], ["C", 0.1667, 0.3333, 0.4048], ["C", 0.3333, 0.6667, 0.4048], ["C", 0.3333, 0.1667, 0.4048], ["C", 0.5, 0.5, 0.4048], ["C", 0.6667, 0.8333, 0.4048], ["C", 0.5, 1.0, 0.4048], ["C", 0.6667, 0.3333, 0.4048], ["C", 0.8333, 0.6667, 0.4048], ["C", 0.8333, 0.1667, 0.4048], ["Si", 1.0, 0.5, 0.3649], ["Si", 0.1667, 0.8333, 0.3649], ["Si", 0.0, 0.0, 0.3649], ["Si", 0.1667, 0.3333, 0.3649], ["Si", 0.3333, 0.6667, 0.3649], ["Si", 0.3333, 0.1667, 0.3649], ["Si", 0.5, 0.5, 0.3649], ["Si", 0.6667, 0.8333, 0.3649], ["Si", 0.5, 1.0, 0.3649], ["Si", 0.6667, 0.3333, 0.3649], ["Si", 0.8333, 0.6667, 0.3649], ["Si", 0.8333, 0.1667, 0.3649], ["C", 0.1667, 0.6667, 0.3516], ["C", 0.3333, 0.0, 0.3516], ["C", 0.1667, 0.1667, 0.3516], ["C", 0.3333, 0.5, 0.3516], ["C", 0.5, 0.8333, 0.3516], ["C", 0.5, 0.3333, 0.3516], ["C", 0.6667, 0.6667, 0.3516], ["C", 0.8333, 0.0, 0.3516], ["C", 0.6667, 0.1667, 0.3516], ["C", 0.8333, 0.5, 0.3516], ["C", 0.0, 0.8333, 0.3516], ["C", 0.0, 0.3333, 0.3516], ["H", 0.1667, 0.6667, 0.3291], ["H", 0.3333, 0.0, 0.3291], ["H", 0.1667, 0.1667, 0.3291], ["H", 0.3333, 0.5, 0.3291], ["H", 0.5, 0.8333, 0.3291], ["H", 0.5, 0.3333, 0.3291], ["H", 0.6667, 0.6667, 0.3291], ["H", 0.8333, 0.0, 0.3291], ["H", 0.6667, 0.1667, 0.3291], ["H", 0.8333, 0.5, 0.3291], ["H", 0.0, 0.8333, 0.3291], ["H", 0.0, 0.3333, 0.3291], ["Si", 0.9997, 0.5024, 0.0016], ["Si", 0.1641, 0.8318, 0.0027], ["Si", 0.9989, 0.0024, 0.9994], ["Si", 0.1632, 0.3368, 0.9965], ["Si", 0.3329, 0.6694, 0.0009], ["Si", 0.3345, 0.1568, 0.9962], ["Si", 0.497, 0.5025, 0.9987], ["Si", 0.6749, 0.8346, 0.999], ["Si", 0.5013, 0.9987, 0.0021], ["Si", 0.6722, 0.3398, 0.999], ["Si", 0.8338, 0.6664, 0.0024], ["Si", 0.8278, 0.1659, 0.0004], ["C", 0.1662, 0.6665, 0.0146], ["C", 0.3333, 0.999, 0.0145], ["C", 0.1707, 0.1695, 0.0095], ["C", 0.33, 0.4993, 0.0122], ["C", 0.5054, 0.833, 0.013], ["C", 0.4984, 0.332, 0.0097], ["C", 0.6651, 0.6652, 0.0131], ["C", 0.8343, 0.0026, 0.0135], ["C", 0.6648, 0.17, 0.0134], ["C", 0.8335, 0.5003, 0.0152], ["C", 0.9991, 0.8363, 0.0138], ["C", 0.9985, 0.3328, 0.0124], ["Si", 0.1664, 0.6663, 0.0536], ["Si", 0.3333, 0.0005, 0.0534], ["Si", 0.1682, 0.1677, 0.0515], ["Si", 0.3322, 0.4992, 0.0523], ["Si", 0.5016, 0.8329, 0.0529], ["Si", 0.4992, 0.3323, 0.0517], ["Si", 0.6658, 0.6663, 0.0529], ["Si", 0.8333, 0.0002, 0.0529], ["Si", 0.6663, 0.1679, 0.053], ["Si", 0.8329, 0.4994, 0.0538], ["Si", 0.9997, 0.8342, 0.0533], ["Si", 0.0001, 0.333, 0.0525], ["C", 0.1667, 0.5, 0.0661], ["C", 0.3333, 0.8333, 0.0661], ["C", 0.1667, 1.0, 0.0661], ["C", 0.3333, 0.3333, 0.0661], ["C", 0.5, 0.6667, 0.0661], ["C", 0.5, 0.1667, 0.0661], ["C", 0.6667, 0.5, 0.0661], ["C", 0.8333, 0.8333, 0.0661], ["C", 0.6667, 1.0, 0.0661], ["C", 0.8333, 0.3333, 0.0661], ["C", 0.0, 0.6667, 0.0661], ["C", 0.0, 0.1667, 0.0661], ["Si", 0.1667, 0.5, 0.106], ["Si", 0.3333, 0.8333, 0.106], ["Si", 0.1667, 1.0, 0.106], ["Si", 0.3333, 0.3333, 0.106], ["Si", 0.5, 0.6667, 0.106], ["Si", 0.5, 0.1667, 0.106], ["Si", 0.6667, 0.5, 0.106], ["Si", 0.8333, 0.8333, 0.106], ["Si", 0.6667, 1.0, 0.106], ["Si", 0.8333, 0.3333, 0.106], ["Si", 0.0, 0.6667, 0.106], ["Si", 0.0, 0.1667, 0.106], ["C", 0.1667, 0.6667, 0.1193], ["C", 0.3333, 0.0, 0.1193], ["C", 0.1667, 0.1667, 0.1193], ["C", 0.3333, 0.5, 0.1193], ["C", 0.5, 0.8333, 0.1193], ["C", 0.5, 0.3333, 0.1193], ["C", 0.6667, 0.6667, 0.1193], ["C", 0.8333, 0.0, 0.1193], ["C", 0.6667, 0.1667, 0.1193], ["C", 0.8333, 0.5, 0.1193], ["C", 0.0, 0.8333, 0.1193], ["C", 0.0, 0.3333, 0.1193], ["Si", 0.1667, 0.6667, 0.159], ["Si", 0.3333, 0.0, 0.159], ["Si", 0.1667, 0.1667, 0.159], ["Si", 0.3333, 0.5, 0.159], ["Si", 0.5, 0.8333, 0.159], ["Si", 0.5, 0.3333, 0.159], ["Si", 0.6667, 0.6667, 0.159], ["Si", 0.8333, 0.0, 0.159], ["Si", 0.6667, 0.1667, 0.159], ["Si", 0.8333, 0.5, 0.159], ["Si", 0.0, 0.8333, 0.159], ["Si", 0.0, 0.3333, 0.159], ["C", 1.0, 0.5, 0.1722], ["C", 0.1667, 0.8333, 0.1722], ["C", 0.0, 0.0, 0.1722], ["C", 0.1667, 0.3333, 0.1722], ["C", 0.3333, 0.6667, 0.1722], ["C", 0.3333, 0.1667, 0.1722], ["C", 0.5, 0.5, 0.1722], ["C", 0.6667, 0.8333, 0.1722], ["C", 0.5, 1.0, 0.1722], ["C", 0.6667, 0.3333, 0.1722], ["C", 0.8333, 0.6667, 0.1722], ["C", 0.8333, 0.1667, 0.1722], ["Si", 1.0, 0.5, 0.212], ["Si", 0.1667, 0.8333, 0.212], ["Si", 0.0, 0.0, 0.212], ["Si", 0.1667, 0.3333, 0.212], ["Si", 0.3333, 0.6667, 0.212], ["Si", 0.3333, 0.1667, 0.212], ["Si", 0.5, 0.5, 0.212], ["Si", 0.6667, 0.8333, 0.212], ["Si", 0.5, 1.0, 0.212], ["Si", 0.6667, 0.3333, 0.212], ["Si", 0.8333, 0.6667, 0.212], ["Si", 0.8333, 0.1667, 0.212], ["C", 0.1667, 0.6667, 0.2253], ["C", 0.3333, 0.0, 0.2253], ["C", 0.1667, 0.1667, 0.2253], ["C", 0.3333, 0.5, 0.2253], ["C", 0.5, 0.8333, 0.2253], ["C", 0.5, 0.3333, 0.2253], ["C", 0.6667, 0.6667, 0.2253], ["C", 0.8333, 0.0, 0.2253], ["C", 0.6667, 0.1667, 0.2253], ["C", 0.8333, 0.5, 0.2253], ["C", 0.0, 0.8333, 0.2253], ["C", 0.0, 0.3333, 0.2253], ["H", 0.1667, 0.6667, 0.2478], ["H", 0.3333, 0.0, 0.2478], ["H", 0.1667, 0.1667, 0.2478], ["H", 0.3333, 0.5, 0.2478], ["H", 0.5, 0.8333, 0.2478], ["H", 0.5, 0.3333, 0.2478], ["H", 0.6667, 0.6667, 0.2478], ["H", 0.8333, 0.0, 0.2478], ["H", 0.6667, 0.1667, 0.2478], ["H", 0.8333, 0.5, 0.2478], ["H", 0.0, 0.8333, 0.2478], ["H", 0.0, 0.3333, 0.2478], ["Si", 0.7188, 0.5235, 0.8558], ["Si", 0.9121, 0.5509, 0.7549], ["Ca", 0.4988, 0.6516, 0.8449], ["O", 0.3391, 0.1109, 0.9611], ["O", 0.9875, 0.0032, 0.9652], ["Ca", 0.6587, 0.258, 0.7041], ["Si", 0.2574, 0.415, 0.7897], ["O", 0.2267, 0.2624, 0.808], ["Ca", 0.6759, 0.1988, 0.7689], ["O", 0.407, 0.4068, 0.9143], ["O", 0.5341, 0.1836, 0.6495], ["O", 0.0855, 0.3033, 0.7759], ["O", 0.6974, 0.8536, 0.7356], ["O", 0.9466, 0.4022, 0.8384], ["Si", 0.0539, 0.1583, 0.7958], ["O", 0.842, 0.6553, 0.9684], ["O", 0.3439, 0.6793, 0.6101], ["O", 0.6861, 0.8296, 0.611], ["O", 0.0702, 0.9568, 0.6913], ["O", 0.5854, 0.9354, 0.6924], ["O", 0.3259, 0.8497, 0.9268], ["Si", 0.8173, 0.6757, 0.9089], ["O", 0.301, 0.0414, 0.7818], ["O", 0.7924, 0.4267, 0.7355], ["O", 0.7788, 0.1758, 0.6144], ["O", 0.6931, 0.3894, 0.875], ["O", 0.2044, 0.8217, 0.6111], ["O", 0.1821, 0.5488, 0.9224], ["O", 0.462, 0.6816, 0.9235], ["O", 0.8017, 0.3303, 0.6612], ["O", 0.0126, 0.0079, 0.7813], ["Si", 0.704, 0.2569, 0.6344], ["Si", 0.3476, 0.8209, 0.6244], ["O", 0.0059, 0.5073, 0.6127], ["Si", 0.1824, 0.9079, 0.6773], ["O", 0.6766, 0.0009, 0.786], ["Si", 0.9632, 0.0012, 0.6749], ["Si", 0.8454, 0.4258, 0.8164], ["O", 0.9195, 0.1097, 0.8186], ["Si", 0.2907, 0.8954, 0.796], ["O", 0.4782, 0.1516, 0.7391], ["Si", 0.323, 0.6948, 0.9336], ["O", 0.9887, 0.5145, 0.9673], ["O", 0.8469, 0.8599, 0.6568], ["Ca", 0.9287, 0.7875, 0.8057], ["O", 0.6587, 0.606, 0.9217], ["Ca", 0.9615, 0.9043, 0.7388], ["O", 0.1459, 0.7912, 0.8124], ["O", 0.3249, 0.8057, 0.7701], ["O", 0.6622, 0.1565, 0.9159], ["Ca", 0.0391, 0.5171, 0.6589], ["O", 0.4875, 0.5145, 0.9647], ["O", 0.2398, 0.0103, 0.6492], ["Ca", 0.2046, 0.3422, 0.7283], ["Ca", 0.5404, 0.7583, 0.7711], ["Ca", 0.4414, 0.239, 0.8326], ["O", 0.3725, 0.8023, 0.6571], ["Si", 0.2887, 0.3505, 0.8871], ["O", 0.0799, 0.61, 0.7418], ["Si", 0.1921, 0.302, 0.6496], ["O", 0.7053, 0.3735, 0.9643], ["O", 0.363, 0.1798, 0.6085], ["O", 0.1001, 0.7391, 0.6739], ["O", 0.912, 0.4701, 0.7848], ["O", 0.7995, 0.1545, 0.9671], ["Ca", 0.7648, 0.2272, 0.8669], ["Si", 0.4992, 0.5547, 0.9316], ["Si", 0.7905, 0.1599, 0.9329], ["O", 0.3408, 0.2895, 0.6547], ["O", 0.6645, 0.0015, 0.8425], ["Si", 0.746, 0.9805, 0.8141], ["O", 0.3582, 0.476, 0.7621], ["Si", 0.1049, 0.375, 0.9298], ["O", 0.934, 0.3153, 0.9252], ["O", 0.8766, 0.0274, 0.6997], ["O", 0.8289, 0.6895, 0.6116], ["Si", 0.8506, 0.9233, 0.9436], ["O", 0.1844, 0.4146, 0.6702], ["O", 0.1998, 0.8984, 0.7367], ["O", 0.8982, 0.8376, 0.9216], ["O", 0.8794, 0.572, 0.9209], ["O", 0.7436, 0.1338, 0.7281], ["O", 0.7075, 0.8368, 0.9648], ["O", 0.4344, 0.9721, 0.8153], ["O", 0.0526, 0.1418, 0.656], ["Si", 0.3753, 0.167, 0.642], ["O", 0.3322, 0.7518, 0.7159], ["Si", 0.3303, 0.9496, 0.9541], ["O", 0.2203, 0.1508, 0.7368], ["Si", 0.72, 0.9848, 0.716], ["O", 0.1504, 0.3501, 0.962], ["O", 0.484, 0.9848, 0.9679], ["Si", 0.3103, 0.0761, 0.7473], ["O", 0.3056, 0.5506, 0.8104], ["O", 0.1817, 0.3288, 0.6149], ["O", 0.1756, 0.8383, 0.9684], ["O", 0.482, 0.9689, 0.6105], ["O", 0.3011, 0.482, 0.8689], ["Ca", 0.1785, 0.5863, 0.845], ["Si", 0.2287, 0.7626, 0.7407], ["O", 0.3477, 0.9741, 0.6914], ["Si", 0.8533, 0.5228, 0.9535], ["O", 0.3242, 0.6787, 0.9673], ["Si", 0.4126, 0.8649, 0.6896], ["O", 0.7108, 0.8125, 0.8143], ["O", 0.6825, 0.2897, 0.8146], ["O", 0.8987, 0.6927, 0.7616], ["O", 0.5691, 0.4913, 0.8421], ["O", 0.4985, 0.0904, 0.8643], ["O", 0.3979, 0.7922, 0.8565], ["O", 0.8221, 0.0296, 0.9239], ["O", 0.1402, 0.2861, 0.9066], ["O", 0.8067, 0.6747, 0.8751], ["Ca", 0.5016, 0.2297, 0.9015], ["O", 0.3215, 0.2327, 0.8733], ["Si", 0.4891, 0.9572, 0.8468], ["Si", 0.8328, 0.8359, 0.6236], ["O", 0.8356, 0.5665, 0.8295], ["O", 0.6752, 0.3495, 0.6102], ["O", 0.9758, 0.9751, 0.6101]]}, "definitions": "The barrier for holes is the channel's valence edge less the insulator's, and that for electrons is the insulator's conduction edge less the channel's. By our own rule, the glass's valence edge passes over one filled level for every 20 anions, which in oxides usually puts it 0.2 to 0.7 eV under the highest, and with nitrogen can put it further. Its conduction edge passes over up to as many empty levels that are spread over fewer than ten atoms.", "run_times": ["r²SCAN and HSE06 on the channel's crystal (8 atoms): 8 s on 16 vCPUs (Intel Xeon).", "melt, quench and vibrations of the glass with PET-MAD, 6 runs (116 atoms): 2,373 to 3,043 s each on 4 vCPUs (AMD EPYC).", "r²SCAN relaxation of the glass in the DFT code, 6 runs (116 atoms): 282 to 1,093 s each on 16 vCPUs (AMD EPYC, Intel Xeon).", "levels of the glass in the DFT code, once with HSE06 and twice with dielectric-dependent PBE0, 6 runs (116 atoms): 269 to 482 s each on 16 vCPUs (AMD EPYC, Intel Xeon).", "melt and quench of the insulator on the channel with PET-MAD, 10 runs (288 atoms): 1,210 to 2,579 s each on 16 vCPUs (AMD EPYC).", "r²SCAN relaxation of the stack in the DFT code, 10 runs (384 atoms): 180 to 363 s each on 16 vCPUs (AMD EPYC, Intel Xeon)."]}